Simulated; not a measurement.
{"formula": "Ca5NbN4F2", "space_group": "Amm2", "property": "lattice thermal conductivity", "of": {"temperature_K": 300}, "method": {"name": "harmonic phonons by finite displacements in r²SCAN", "program": "Our DFT code for the forces and phonopy 4.13 for the interpolation, with our own scripts for the force constants and sums", "known_error": "In our tests of r²SCAN, 11 of 136 crystals with a measured structure had an imaginary mode, and in 7 crystals whose lowest mode was at 20i to 73i cm⁻¹, VASP's lay within 9 cm⁻¹ of it."}, "notes": ["Wavevectors q are in the reciprocal axes of the conventional cell. After ≡ comes the shortest equivalent one.", "The remaining notes are on the crystal's structure and ground state.", "r²SCAN can choose the wrong magnetic order, or give one to a crystal that really has none."], "caution": "Some of these results are doubtful; see the notes after them.", "values": {"conductivity_W_per_m_K": null}, "structure": {"cell": {"a": 6.941, "b": 9.635, "c": 5.79}, "sites": [["Ca", "2a", 0, 0, 0], ["Ca", "8f", 0.2705, 0.1763, 0.4987], ["Nb", "2b", 0.5, 0, 0.0091], ["N", "4c", 0.2756, 0, 0.2111], ["N", "4e", 0.5, 0.1673, 0.8123], ["F", "4d", 0, 0.2225, 0.8185]], "relaxed_in": "r²SCAN", "starting_structure": "a calculated one from the Alexandria database"}, "ground_state": {"method": "r²SCAN", "program": "our DFT code", "energy_above_hull_meV_per_atom": 85, "magnetic_order": "ferromagnetic", "kind_of_order_is_decided_in_this_method": false}, "notes_on_the_results": {"notes": ["No conductivity was calculated, since the Boltzmann equation needs every phonon to be real.", "With so small a gap the electrons are smeared by 0.15 eV, as a metal's are, which can put some of them across it.", "There are imaginary modes at 2 of the 6 wavevectors that were calculated. The lowest calculated mode is 57i cm⁻¹ at q = (1/2, 0, 1) ≡ (1/2, 1, 0). It has 64% of its kinetic energy on Ca, 25% on N and 11% on F. N moves furthest. So the crystal would distort at 0 K, unless zero-point motion prevents it. Heat can make such a structure stable, which harmonic phonons can't show.", "The remaining notes are on the crystal's structure and ground state.", "The magnetic order is undecided, since a rougher run with opposed spins, which are slight within the atomic spheres, ended near or below parallel spins and wasn't followed up.", "In r²SCAN, a gap as narrow as this crystal's is often half the real one, or less."]}, "run_times": {"this_property": ["Our DFT code, r²SCAN single point, 136 runs (spin-polarised): from 23 s (12 atoms, 384 k-points) to 4.7 min (24 atoms, 512 k-points) on 16 vCPUs, summing to 4.1 h.", "phonopy, phonon spectrum and thermal properties from given force constants (12 atoms): 2 s on 4 vCPUs (Intel Xeon).", "phonopy, phonon density of states from given force constants (12 atoms): 1 s on 4 vCPUs (Intel Xeon).", "Together these used 66 vCPU-hours."]}}